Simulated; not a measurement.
{"formula": "Ag2PuCl6", "space_group": "P4_2/mnm", "property": "orbital make-up of the electronic states", "method": {"name": "r²SCAN+U (U = 1 eV on Pu), with Löwdin's projections of the states", "program": "dft", "known_error": "We haven't tested it with a U on an f shell, and without a U another choice of orbitals often changes a share by 10 to 60% of itself, and typically moves a centre by 0.1 eV, or by 0.3 for an early metal's d and 0.7 for a metal's p."}, "notes": ["The DFT code projects the states on free atoms' orbitals, made orthogonal by Löwdin's method, and our own script averages over energy, so counts and shares are approximate.", "A shell's centre is the mean energy of the middle 80% of its filled states, over all its element's atoms, and its marks are the means around their 10% and 90% points. Its count includes its share of the bonds, so a formally empty shell has one too.", "Energies are from the valence-band top, and states are counted down to −12 eV, or −17 for Pu 6d and Cl 3p. A shell may have gaps between its marks, so its centre is a mean and needn't be a level. Weight in a distant band can pull a mark far out, and the centre too.", "The U lowers the filled states of the shell that it acts on and raises the empty ones, so these figures depend on its size.", "In reality the 5f states of Pu are much changed by spin–orbit coupling and by correlation, which are left out, so their figures are only a rough guide.", "The shares of the highest filled and the lowest empty state are means over any states that are degenerate with them. Those within 0.3 eV can differ, since a flatter band nearby can outweigh that state.", "The rest of the states lies in shells that aren't named, such as most elements' outer s, or in no orbital, as between the atoms. Most metals' empty p shells aren't projected on, so their neighbours' counts and shares take in part of that weight.", "The d shell of Pu is wide enough to take in part of the neighbours' states, so its weight in the filled states can be too high.", "The remaining notes are on the crystal's structure and ground state.", "r²SCAN+U can choose the wrong magnetic order, or give one to a crystal that really has none."], "caution": "The crystal's structure or ground state is in some doubt; see the notes after the results.", "values": {"filled_shells": {"Ag 4d": {"electrons_per_atom": 9.9, "centre_eV": -1.86, "lower_mark_eV": -3.6, "upper_mark_eV": -0.5}, "Pu 6d": {"electrons_per_atom": 2.1, "centre_eV": null, "lower_mark_eV": null, "upper_mark_eV": -1.8}, "Pu 5f": {"electrons_per_atom": 4.9, "centre_eV": -2.36, "lower_mark_eV": -3.3, "upper_mark_eV": -1.0}, "Cl 3p": {"electrons_per_atom": 5.4, "centre_eV": -2.69, "lower_mark_eV": -4.0, "upper_mark_eV": -1.0}}, "shares_within_0.3_eV_of_the_valence_band_top_percent": {"Ag 4d": 48, "Cl 3p": 45, "Pu 5f": 5, "Pu 6d": 1, "the rest": 1}, "shares_within_0.3_eV_of_the_conduction_band_bottom_percent": {"Pu 5f": 83, "Cl 3p": 13, "Ag 4d": 2, "the rest": 2}, "shares_of_the_highest_filled_state_percent": {"Cl 3p": 49, "Ag 4d": 46, "Pu 5f": 3, "Pu 6d": 1, "the rest": 1}, "shares_of_the_lowest_empty_state_percent": {"Pu 5f": 94, "Cl 3p": 4, "the rest": 2}, "other_spins_edge_below_the_valence_band_top_eV": 0.06, "other_spins_edge_above_the_conduction_band_bottom_eV": 1.22, "top_and_bottom_have_opposite_spins": false}, "structure": {"cell": {"a": 6.361, "c": 11.967}, "sites": [["Ag", "4e", 0, 0, 0.334], ["Pu", "2a", 0, 0, 0], ["Cl", "4f", 0.2921, 0.2921, 0], ["Cl", "8j", 0.3013, 0.3013, 0.3388]], "relaxed_in": "r²SCAN+U (U = 1 eV on Pu)", "starting_structure": "a calculated one from the Open Quantum Materials Database"}, "ground_state": {"method": "r²SCAN+U", "program": "dft", "energy_above_hull_meV_per_atom": 3, "magnetic_order": "ferromagnetic", "kind_of_order_is_decided_in_this_method": false}, "notes_on_the_results": {"notes": ["Part of Pu 6d lies far down, among the s bands, which pull its lower mark down to −14.9 eV, and can pull its centre too, which comes out at −5.93 eV, so neither is given as a value.", "The remaining notes are on the crystal's structure and ground state.", "The ground state's moments on plutonium are the spins alone, without the orbital moments that spin–orbit coupling brings. The real moments on plutonium, and their order, may be quite different, or they may vanish.", "The magnetic order is undecided, since the lowest states are too close to rank with confidence.", "An order of the f orbitals strains the crystal by up to 0.7% and shifts atoms by up to 0.04 Å, which is averaged out in the structure that is given.", "The electrons with a U may settle in several states, and this is the lowest that a search found in this cell."]}, "run_times": {"this_property": ["r²SCAN+U single point with density of states (18 atoms, 75 k-points, 405-point k-mesh for the density of states, spin-polarised): 2.5 min on 16 vCPUs (Intel Xeon)."]}}